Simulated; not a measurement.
{"formula": "Gd3FeAlS7", "space_group": "P6_3", "property": "infrared spectrum", "method": {"name": "r²SCAN, from the harmonic vibrations at Γ and the Born charges, with those charges from Berry phases, and with the electronic permittivity in HSE06", "program": "dft", "known_error": "In our tests of r²SCAN on 200 measured infrared and Raman lines of 41 crystals, half of the frequencies were within 1.6% and nine in ten within 7%, soft ones worst, but no intensity was compared with a measurement; none of those tests was on a magnet."}, "notes": ["By symmetry, the optical modes are 12E2, seen in Raman spectra alone; 11A + 11E1, seen in both Raman and infrared spectra; and 12B, seen in neither.", "Only a few kinds of bond are examined in naming a mode's motion, so it may also stretch others.", "The magnetic order has less symmetry than the atoms, and the modes are averaged over its domains, so any splitting that it causes is left out.", "The lines are at their harmonic, transverse frequencies. Stability away from Γ wasn't calculated. Intensities are areas, averaged over directions and for a mole of the formula as it's written. A relative one has the largest as 100, and is null where symmetry forbids the line. Brackets give the direction of the field that is absorbed. Only the main shares of the kinetic energy are given.", "The remaining notes are on the crystal's structure and ground state.", "r²SCAN can choose the wrong magnetic order, or give one to a crystal that really has none."], "caution": "Some of these results are doubtful; see the notes after them.", "values": {"infrared_active_lines": 22, "strongest_line_cm-1": 199, "its_intensity_km_per_mol": 1258, "total_intensity_km_per_mol": 5847, "highest_polar_longitudinal_frequency_cm-1": 497, "lines": [{"frequency_cm-1": 48, "symmetry": "A (∥ c)", "relative_intensity": 0, "raman_active": true, "kinetic_energy": "Gd 88%"}, {"frequency_cm-1": 69, "symmetry": "E2", "relative_intensity": null, "raman_active": true, "kinetic_energy": "Gd 88%"}, {"frequency_cm-1": 71, "symmetry": "B", "relative_intensity": null, "raman_active": false, "kinetic_energy": "Gd 95%"}, {"frequency_cm-1": 77, "symmetry": "E1 (⊥ c)", "relative_intensity": 0, "raman_active": true, "kinetic_energy": "Gd 93%"}, {"frequency_cm-1": 84, "symmetry": "E2", "relative_intensity": null, "raman_active": true, "kinetic_energy": "Gd 89%"}, {"frequency_cm-1": 89, "symmetry": "E1 (⊥ c)", "relative_intensity": 1, "raman_active": true, "kinetic_energy": "Gd 73%, Fe 20%"}, {"frequency_cm-1": 89, "symmetry": "B", "relative_intensity": null, "raman_active": false, "kinetic_energy": "Gd 81%"}, {"frequency_cm-1": 91, "symmetry": "E2", "relative_intensity": null, "raman_active": true, "kinetic_energy": "Gd 88%"}, {"frequency_cm-1": 96, "symmetry": "A (∥ c)", "relative_intensity": 2, "raman_active": true, "kinetic_energy": "Fe 62%, S 22%"}, {"frequency_cm-1": 115, "symmetry": "E2", "relative_intensity": null, "raman_active": true, "kinetic_energy": "Fe 86%"}, {"frequency_cm-1": 121, "symmetry": "E1 (⊥ c)", "relative_intensity": 4, "raman_active": true, "kinetic_energy": "S 37%, Fe 36%, Gd 23%"}, {"frequency_cm-1": 128, "symmetry": "B", "relative_intensity": null, "raman_active": false, "kinetic_energy": "Gd 94%"}, {"frequency_cm-1": 141, "symmetry": "E1 (⊥ c)", "relative_intensity": 57, "raman_active": true, "kinetic_energy": "S 50%, Gd 27%, Al 22%"}, {"frequency_cm-1": 149, "symmetry": "E2", "relative_intensity": null, "raman_active": true, "kinetic_energy": "S 58%, Al 33%"}, {"frequency_cm-1": 155, "symmetry": "A (∥ c)", "relative_intensity": 7, "raman_active": true, "kinetic_energy": "Gd 85%"}, {"frequency_cm-1": 163, "symmetry": "A (∥ c)", "relative_intensity": 19, "raman_active": true, "kinetic_energy": "S 71%, Gd 20%"}, {"frequency_cm-1": 167, "symmetry": "B", "relative_intensity": null, "raman_active": false, "kinetic_energy": "Fe 74%, S 22%"}, {"frequency_cm-1": 178, "symmetry": "E1 (⊥ c)", "relative_intensity": 16, "raman_active": true, "kinetic_energy": "S 84%"}, {"frequency_cm-1": 179, "symmetry": "B", "relative_intensity": null, "raman_active": false, "kinetic_energy": "S 95%"}, {"frequency_cm-1": 182, "symmetry": "A (∥ c)", "relative_intensity": 67, "raman_active": true, "kinetic_energy": "S 66%, Fe 18%"}, {"frequency_cm-1": 188, "symmetry": "E2", "relative_intensity": null, "raman_active": true, "kinetic_energy": "S 92%"}, {"frequency_cm-1": 199, "symmetry": "A (∥ c)", "relative_intensity": 3, "raman_active": true, "kinetic_energy": "S 86%"}, {"frequency_cm-1": 199, "symmetry": "E1 (⊥ c)", "relative_intensity": 100, "raman_active": true, "kinetic_energy": "S 71%, Fe 21%"}, {"frequency_cm-1": 203, "symmetry": "E2", "relative_intensity": null, "raman_active": true, "kinetic_energy": "S 87%"}, {"frequency_cm-1": 208, "symmetry": "B", "relative_intensity": null, "raman_active": false, "kinetic_energy": "S 60%, Al 18%, Gd 18%"}, {"frequency_cm-1": 223, "symmetry": "A (∥ c)", "relative_intensity": 4, "raman_active": true, "kinetic_energy": "S 90%"}, {"frequency_cm-1": 223, "symmetry": "E1 (⊥ c)", "relative_intensity": 12, "raman_active": true, "kinetic_energy": "S 93%"}, {"frequency_cm-1": 230, "symmetry": "E2", "relative_intensity": null, "raman_active": true, "kinetic_energy": "S 95%"}, {"frequency_cm-1": 240, "symmetry": "E1 (⊥ c)", "relative_intensity": 0, "raman_active": true, "kinetic_energy": "S 95%"}, {"frequency_cm-1": 240, "symmetry": "E2", "relative_intensity": null, "raman_active": true, "kinetic_energy": "S 93%"}, {"frequency_cm-1": 243, "symmetry": "B", "relative_intensity": null, "raman_active": false, "kinetic_energy": "S 97%"}, {"frequency_cm-1": 258, "symmetry": "E2", "relative_intensity": null, "raman_active": true, "kinetic_energy": "S 94%"}, {"frequency_cm-1": 262, "symmetry": "B", "relative_intensity": null, "raman_active": false, "kinetic_energy": "S 84%"}, {"frequency_cm-1": 265, "symmetry": "E1 (⊥ c)", "relative_intensity": 51, "raman_active": true, "kinetic_energy": "S 92%"}, {"frequency_cm-1": 267, "symmetry": "A (∥ c)", "relative_intensity": 9, "raman_active": true, "kinetic_energy": "S 81%, Al 18%"}, {"frequency_cm-1": 275, "symmetry": "B", "relative_intensity": null, "raman_active": false, "kinetic_energy": "S 92%"}, {"frequency_cm-1": 281, "symmetry": "E2", "relative_intensity": null, "raman_active": true, "kinetic_energy": "S 98%"}, {"frequency_cm-1": 291, "symmetry": "A (∥ c)", "relative_intensity": 9, "raman_active": true, "kinetic_energy": "S 96%"}, {"frequency_cm-1": 292, "symmetry": "E1 (⊥ c)", "relative_intensity": 0, "raman_active": true, "kinetic_energy": "S 94%"}, {"frequency_cm-1": 296, "symmetry": "B", "relative_intensity": null, "raman_active": false, "kinetic_energy": "S 94%"}, {"frequency_cm-1": 361, "symmetry": "A (∥ c)", "relative_intensity": 2, "raman_active": true, "kinetic_energy": "S 99%"}, {"frequency_cm-1": 363, "symmetry": "B", "relative_intensity": null, "raman_active": false, "kinetic_energy": "S 99%"}, {"frequency_cm-1": 438, "symmetry": "E1 (⊥ c)", "relative_intensity": 60, "raman_active": true, "kinetic_energy": "Al 56%, S 43%", "motion": "stretches Al–S"}, {"frequency_cm-1": 452, "symmetry": "E2", "relative_intensity": null, "raman_active": true, "kinetic_energy": "Al 57%, S 43%", "motion": "stretches Al–S"}, {"frequency_cm-1": 476, "symmetry": "A (∥ c)", "relative_intensity": 40, "raman_active": true, "kinetic_energy": "Al 60%, S 40%", "motion": "stretches Al–S"}, {"frequency_cm-1": 481, "symmetry": "B", "relative_intensity": null, "raman_active": false, "kinetic_energy": "Al 62%, S 38%", "motion": "stretches Al–S"}]}, "structure": {"cell": {"a": 9.702, "c": 6.155}, "sites": [["Gd", "6c", 0.1531, 0.3773, 0], ["Fe", "2a", 0, 0, 0.3249], ["Al", "2b", "1/3", "2/3", 0.4238], ["S", "2b", "1/3", "2/3", 0.7859], ["S", "6c", 0.0924, 0.5706, 0.2719], ["S", "6c", 0.1, 0.2357, 0.5839]], "relaxed_in": "r²SCAN", "starting_structure": "a calculated one from the Open Quantum Materials Database"}, "ground_state": {"method": "r²SCAN", "program": "dft", "energy_above_hull_meV_per_atom": 8, "magnetic_order": "ferrimagnetic", "kind_of_order_is_decided_in_this_method": false}, "notes_on_the_results": {"notes": ["The field's k-mesh was a little too coarse. So HSE06's response is corrected by half of the change that PBEsol+U shows from that mesh to a converged one, since HSE06's electronic permittivity changed by about that share in our tests. Uncorrected, the mean electronic permittivity is 6.36. In our tests HSE06's electronic permittivity was 5% below the measured one in MnO, and 7 to 25% below PBEsol+U's in four oxides.", "The Born charges, as means over directions and each element's atoms, are 4.16 for Gd, 1.90 for Fe, 2.63 for Al and −2.43 for S. A line's dipole needn't follow from the mean Born charges, since their principal values run from 3.32 to 5.35 for Gd, from 1.46 to 2.76 for Fe and from −2.99 to −1.90 for S.", "The remaining notes are on the crystal's structure and ground state.", "The magnetic order is undecided, since the lowest states are too close to rank with confidence.", "In its magnetic order, a distortion strains the crystal by up to 0.4% and shifts atoms by up to 0.03 Å, which is averaged out in the structure that is given.", "Without a U, the gap in r²SCAN of a compound with moments on an open d shell can be several times too narrow."]}, "run_times": {"this_property": ["r²SCAN finite-difference Γ-point phonons with their ground state (24 atoms, 60 k-points, spin-polarised): 1.8 h on 16 vCPUs (AMD EPYC).", "r²SCAN single point with Berry-phase polarisation, 145 runs (24 atoms, 96 k-points, spin-polarised): 71 s to 5.8 min each on 16 vCPUs, summing to 5.4 h.", "HSE06 single point (24 atoms, 24 k-points, spin-polarised): 4.2 min on 16 vCPUs (AMD EPYC).", "HSE06 DFPT permittivity and Born charges with their ground state, with its SCF unconverged (24 atoms, 24 k-points, spin-polarised): 2.4 min on 32 vCPUs (AMD EPYC).", "HSE06 DFPT permittivity and Born charges with their ground state (24 atoms, 24 k-points, spin-polarised): 5.3 h on 32 vCPUs (AMD EPYC).", "PBEsol+U single point, 3 runs (24 atoms, spin-polarised): from 22 s (24 k-points) to 47 s (80 k-points) on 16 vCPUs (AMD EPYC), summing to 1.7 min.", "PBEsol+U single point, 2 runs (24 atoms, 12 k-points, spin-polarised, light settings): 55 to 60 s each on 4 vCPUs (Intel Xeon).", "PBEsol+U search for the lowest filling of the orbitals, 2 runs (24 atoms, 8 k-points, spin-polarised, light settings): 1.9 to 3.0 min each on 4 vCPUs.", "PBEsol+U single point with band energies, 3 runs (24 atoms, 80 k-points, spin-polarised): from 46 s (bands at 15 k-points) to 98 s (bands at 61 k-points) on 16 vCPUs (AMD EPYC), summing to 3.9 min.", "PBEsol+U DFPT permittivity and Born charges with their ground state, with its SCF unconverged, 2 runs (24 atoms, spin-polarised): 5.3 min (60 k-points) and 7.0 min (24 k-points) on 16 vCPUs.", "PBEsol+U DFPT permittivity and Born charges with their ground state, 2 runs (24 atoms, spin-polarised): 59 min (24 k-points) and 2.8 h (60 k-points) on 16 vCPUs (Intel Xeon).", "Together these used 354 vCPU-hours."]}}